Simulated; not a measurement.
{"formula": "Re2P", "space_group": "Pnma", "property": "the elastic constants, and the bulk, shear and Young's moduli", "method": {"name": "small strains, starting from the crystal as relaxed in PBEsol", "program": "our DFT code", "run_in": "PBEsol", "as_run": ["Our DFT code strained the relaxed crystal, in PBEsol."], "in_general": "The cell is strained slightly along each independent direction, its atoms are relaxed, and the elastic constants are read from the stresses, in the ground state's own method and magnetic order. The moduli are Hill's means for a dense polycrystal at 0 K. They say how a perfect crystal gives at first, and nothing of when it yields or breaks. Our DFT code, VASP or ABINIT gives the forces and stresses, and our own scripts fit the constants to them. Outside our DFT code they also relax the atoms, and they correct VASP's stress for its cutoff."}, "notes": ["Our DFT code strained the relaxed crystal, in PBEsol."], "structure": {"cell": {"a": 5.529, "b": 2.925, "c": 10.005}, "sites": [["Re", "4c", 0.1456, 0.25, 0.2137], ["Re", "4c", 0.174, 0.25, 0.9353], ["P", "4c", 0.0967, 0.25, 0.6018]], "relaxed_in": "PBEsol", "starting_structure": "a measured one from the Crystallography Open Database"}, "values": {"bulk_modulus_in_GPa": 325, "shear_modulus_in_GPa": 199, "Young's_modulus_in_GPa": 495}, "notes_on_the_results": {"notes": ["Elastic constants in GPa (atoms relaxed under strains of about 2%, x along a and y in the plane of a and b): C₁₁ = 677, C₁₂ = 221, C₁₃ = 207, C₂₂ = 533, C₂₃ = 172, C₃₃ = 538, C₄₄ = 227, C₅₅ = 200, C₆₆ = 188.", "A polycrystal, by Hill's mean: bulk modulus 325 GPa, shear modulus 199 GPa, Young's modulus 495 GPa, Poisson's ratio 0.25."]}, "run_times": {"this_calculation": ["Our DFT code, PBEsol relaxation in a fixed cell for the elastic constants, 6 runs (12 atoms, 1,932 k-points, 6 steps): 1.7 to 2.8 min each on 16 vCPUs, summing to 12 min."]}}